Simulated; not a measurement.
{"title": "Diffusion of Li through orthorhombic MoN, by Mo vacancies", "series": ["Guests in orthorhombic MoN, on the Mo site", "Li in conducting nitrides, on a metal's site"], "method": "Plane-wave PAW DFT in our DFT code, in a neutral periodic cell of the ideal crystal, of fixed size, at 0 K, with no zero-point energy or spin–orbit coupling. The learned potential PET-OMat-S 1.0 proposed starting structures, and gives none of the values. r²SCAN relaxed them with quicker settings: a 2×2×2 k-mesh, a smearing of 0.2 eV, coarser grids, larger cores for a host's late metals, and plane waves that fade out around 390 eV. r²SCAN's energies are single points at those structures, on a 7×7×6 mesh (interpolated from a coarser one) with that cutoff at 510 eV and a search for lower electronic and magnetic states, and are extrapolated from a smearing of 0.1 eV to none. PBEsol, RPBE and optB86b-vdW gave single points on the coarse mesh, with spin only where r²SCAN has moments and with those structures stretched to each one's own lattice, and take r²SCAN's correction for the mesh.", "search": "The potential found 21 forms and tried 109 paths between them. r²SCAN then made 20 relaxations, screened the saddles that could matter by single points, and made 19 climbing-image elastic bands, from bent starts. No saddle's vibrations were calculated. The search allows one vacancy, within 4.8 Å of the guest, and at most one host atom on a wrong site, so it leaves out clusters of vacancies. This is diffusion through the perfect lattice, while in a real film grain boundaries are often much faster.", "definitions": "The migration barrier is the highest saddle of the lowest path found on which the guest can travel without end, over the defect's lowest form. The pair has to travel as a whole, so the vacancy must also get round the guest, or leave it and come back. A binding energy is positive where the two attract. The activation energies are the highest saddle over the lone guest on its site, with and without the cost of making the vacancy, and hold at low temperature while few guests are paired. But where a vacancy costs less than the binding energy, most guests on these sites are paired in equilibrium, so the one with equilibrium vacancies counts from the pair, and equals the migration barrier. Clusters aren't allowed for. A guest that prefers another sort of site has to pay that difference too. A removed host atom goes to a reservoir at either of two limits. Each is where the host meets that pure element (body-centred cubic Mo; N₂ gas) or, if that comes first, where the other element's vacancies cost nothing. Each method has its own limits, which are named as in r²SCAN. These are outer bounds, which ignore antisites, the host's other compounds and any that the guest would form. A relaxation volume is by how much the defect would swell the crystal at a fixed shape (which the bulk modulus also assumes), and directions are on the conventional cell's three axes.", "known_errors": "Against measurements, the main method's activation energies with equilibrium vacancies, taken at a pure element's chemical potential or midway between the two and not at these records' narrower limits, were 51% off on average (2.25 eV, and at worst 101% too high, for Mo in MoSi₂) for 10 cases in TiC, ZrC, NbC, NiAl, MoSi₂, TiSi₂, CoSi₂ and TiN, and 9 were too high. That misses our mark for the values. The other functionals erred alike. The cell's size and the search's limits explain a part. The rest, which wasn't tested, is probably that real samples are off stoichiometry, and diffuse by clusters of defects or along boundaries. So diffusion in a real film may be many decades faster. The barrier wasn't checked apart from the other terms. In tests, a final mesh 1.6 times as dense moved 9 barriers by 0.01 eV on average (0.4% of their size, and 0.03 eV at most), and 21 vacancies' formation energies by 0.03 eV on average (1.4% of their size, and 0.13 eV at most). Cells of twice the size moved 14 barriers by 0.09 eV on average (3.0% of their size, and 0.39 eV at most), and 12 vacancies' formation energies by 0.07 eV on average (2.3% of their size, and 0.29 eV at most). VASP in our DFT code's place moved 7 barriers by 0.01 eV on average (0.3% of their size, and 0.02 eV at most), and 4 vacancies' formation energies by 0.01 eV on average (0.3% of their size, and 0.02 eV at most). The search can miss a lower path or form. Of 53 routes that a test searched again, twice as hard and with other potentials, 4 ended with a saddle or a resting form over 0.1 eV lower, and 2 with one that much higher, by up to 23% of the barrier. Binding energies are less sure in proportion. The denser mesh moved 7 of them by 0.03 eV on average (9% of their size, and 0.06 eV at most), and the larger cells moved 10 by 0.04 eV (10%, and 0.14 eV at most).", "doubts": ["Some of these results are doubtful; see the notes after them."], "host": {"name": "orthorhombic MoN", "structure": "MnP type, a distortion of the NiAs stacking, as a model of the hexagonal δ phase, which is unstable at 0 K in r²SCAN", "space_group": "Pnma (62)", "r²SCAN lattice constants, Å": [5.619, 2.854, 5.016], "r²SCAN bulk modulus, GPa": 355, "supercell": "96 sites, at least 10.24 Å from their images", "formation energy, eV per atom": {"r²SCAN": -0.51, "PBEsol": -0.61, "RPBE": -0.22, "optB86b-vdW": -0.59}, "r²SCAN mean Bader charges, e": {"Mo": 1.48, "N": -1.48}, "r²SCAN chemical potentials, in eV from the pure elements'": {"Mo-rich": {"Mo": 0.0, "N": -1.03}, "N-rich": {"Mo": -1.03, "N": 0.0}}}, "values": {"migration barrier, eV": {"r²SCAN": 2.36, "PBEsol": 2.74, "RPBE": 2.45, "optB86b-vdW": 2.58}, "vacancy's formation energy, eV": {"against pure Mo": {"r²SCAN": 1.04, "PBEsol": 1.07, "RPBE": 0.53, "optB86b-vdW": 1.07}, "Mo-rich": {"r²SCAN": 1.04, "PBEsol": 1.07, "RPBE": 0.53, "optB86b-vdW": 1.07}, "N-rich": {"r²SCAN": 0.01, "PBEsol": 0.0, "RPBE": 0.09, "optB86b-vdW": 0.0}}, "activation energy with equilibrium vacancies, eV": {"Mo-rich": {"r²SCAN": 3.41, "PBEsol": 3.94, "RPBE": 2.98, "optB86b-vdW": 3.76}, "N-rich": {"r²SCAN": 2.38, "PBEsol": 2.87, "RPBE": 2.54, "optB86b-vdW": 2.69}}, "binding energy of the lowest pair, eV": {"r²SCAN": -0.01, "PBEsol": -0.13, "RPBE": 0.0, "optB86b-vdW": -0.11}, "activation energy at a fixed concentration of vacancies, eV": {"r²SCAN": 2.37, "PBEsol": 2.87, "RPBE": 2.45, "optB86b-vdW": 2.69}, "r²SCAN binding energy of a pair 4.01 Å apart, eV": -0.06, "the path's highest hop that moves the guest": {"in which": "the guest moves 2.46 Å", "its top over the lowest pair, eV": {"r²SCAN": 0.92, "PBEsol": 0.93, "RPBE": 0.88, "optB86b-vdW": 0.92}}, "directions": "That barrier is for travel along [0 1 0] or any equivalent. A vacancy that goes further than 4.8 Å from the guest wasn't tried, and might open more directions at that barrier.", "migration barrier within the (1 0 0) plane or any equivalent (an upper bound), eV": {"r²SCAN": 2.66, "PBEsol": 2.88, "RPBE": 2.62, "optB86b-vdW": 2.77}, "migration barrier in all three dimensions (an upper bound), eV": {"r²SCAN": 3.25, "PBEsol": 3.61, "RPBE": 3.24, "optB86b-vdW": 3.45}, "agreement": "r²SCAN, PBEsol, RPBE and optB86b-vdW put the migration barrier from 2.36 to 2.74 eV, a spread of 16% of r²SCAN's value."}, "rates": {"about": "Each is log₁₀ of a rate in s⁻¹, as ν exp(−E/kT) with that functional's energy. ν is 4.1 THz, the frequency in a sine-shaped well of the limiting hop's r²SCAN height, length and mass. That leaves out the entropy and the number of equivalent hops, which can add two or more decades, and an error of 0.1 eV is 0.75 decades at 400 °C.", "one pair's passages over the highest saddle": {"100 °C": {"r²SCAN": -19.2, "PBEsol": -24.3, "RPBE": -20.5, "optB86b-vdW": -22.3}, "400 °C": {"r²SCAN": -5.0, "PBEsol": -7.9, "RPBE": -5.7, "optB86b-vdW": -6.7}, "800 °C": {"r²SCAN": 1.5, "PBEsol": -0.2, "RPBE": 1.1, "optB86b-vdW": 0.5}}}, "the lowest form, in r²SCAN": {"form": "The guest is on a site of Mo, 0.16 Å from its centre. Empty site: Mo (2.5 Å from the guest).", "guest's nearest atoms' distances, Å": {"N": [2.12, 2.13, 2.16, 2.19, 2.32, 2.36], "Mo": [2.74, 2.74]}, "guest's Bader charge, e": 0.88, "guest's Bader volume, Å³": 2.9, "guest's moment, μB": 0.0, "relaxation volume, Å³": -7.1, "atoms around the guest (x y z from it, Å)": "N -1.52 -1.37 0.58; N 1.33 -1.31 -1.03; N 1.55 0.25 1.49; N -1.42 1.53 0.66; N 1.33 1.58 -1.04; N -1.35 0.15 -1.93; Mo 2.72 0.15 -0.33; Mo -2.72 0.16 -0.34; Mo 0.04 1.66 2.21; Mo 0.00 -2.80 -0.07; Mo 0.01 3.00 -0.06; Mo 0.02 -1.32 -2.82; Mo 0.03 1.61 -2.85; N 1.47 -2.68 1.44; N -1.31 0.18 3.15"}, "the highest saddle, in r²SCAN": {"on a hop in which": "an atom of Mo moves 2.68 Å", "that atom's nearest atoms' distances, Å": {"N": [1.92, 1.94, 2.04]}, "guest's nearest atoms' distances, Å": {"N": [2.0, 2.06, 2.07, 2.25, 2.29, 2.41], "Mo": [2.52]}, "guest's Bader charge, e": 0.87, "guest's Bader volume, Å³": 2.6, "guest's moment, μB": 0.01, "relaxation volume, Å³": -5.4, "atoms around the guest (x y z from it, Å)": "N 1.42 1.21 -0.73; N -1.38 1.18 0.96; N -1.28 -0.24 -1.61; N 1.42 -0.29 1.72; N 1.32 -1.72 -0.75; N -1.52 -1.61 0.96; Mo 0.24 -2.36 0.85; Mo 0.07 2.65 0.23; Mo -2.70 -0.20 -0.04; Mo 2.76 -0.29 -0.04; Mo 0.07 1.25 2.49; Mo 0.08 1.22 -2.56; Mo 0.06 -1.74 -2.51; N -1.24 2.61 -1.55"}, "path": {"about": "Energies here are r²SCAN's with the quicker settings, over form A, which is the lowest with the final ones. These hops can be repeated without end, and each round advances the guest by 1.43 Å along [0 1 0] on average.", "forms": {"A": {"energy, eV": 0.0, "form": "The guest is on a site of Mo, 0.16 Å from its centre. Empty site: Mo (2.5 Å from the guest)."}, "B": {"energy, eV": 0.31, "form": "The guest is on a site of Mo, 0.24 Å from its centre. Empty site: Mo (2.7 Å from the guest)."}}, "hops": [{"from": "A", "to": "A", "in which": "the guest moves 2.39 Å", "top, eV": 0.4}, {"from": "A", "to": "B", "in which": "an atom of Mo moves 2.68 Å", "top, eV": 2.45}, {"from": "B", "to": "B", "in which": "the guest moves 2.46 Å", "top, eV": 0.87}, {"from": "B", "to": "A", "in which": "an atom of Mo moves 2.68 Å", "top, eV": 2.45}]}, "notes_on_the_results": {"doubts": ["With the quicker settings the perfect supercell distorts by itself, and gains 0.07 eV. Its defects may distort it differently, so their energies are uncertain by about that much.", "The final run for the highest saddle fell 0.11 eV into another electronic or magnetic state, and the atoms weren't relaxed again.", "The final run for another saddle fell 0.07 eV into another electronic or magnetic state, and the atoms weren't relaxed again."]}, "run_times": ["r²SCAN relaxation of the perfect supercell, in our DFT code (96 atoms): 48 s on 16 vCPUs (AMD EPYC).", "r²SCAN single points at the full cutoff, on the fine mesh with a search for lower electronic states, and on the coarse mesh, in our DFT code, 12 runs (95 to 96 atoms): 509 to 1,776 s each on 16 vCPUs (AMD EPYC, Intel Xeon).", "single points in PBEsol, RPBE, optB86b-vdW, in our DFT code, 4 runs (95 to 96 atoms): 63 to 5,692 s each on 8 vCPUs (AMD EPYC, AMD EPYC 9755).", "relaxations of a reference crystal or molecule in each functional, in our DFT code, 8 runs (1 to 8 atoms): 4 to 66 s each on 8 vCPUs (AMD EPYC).", "a search for forms and paths with the learned potential PET-OMat-S 1.0, which only proposes structures (95 atoms): 851 s on 8 vCPUs (Intel Xeon).", "a stretch of the search for the lowest path, which is many r²SCAN relaxations and elastic bands, in our DFT code, 4 runs (95 atoms): 1,544 to 3,193 s each on 16 vCPUs (AMD EPYC, Intel Xeon).", "a search for single sites' forms with the learned potential PET-OMat-S 1.0, which only proposes structures, 2 runs (95 to 96 atoms): 46 to 493 s each on 4 vCPUs (AMD EPYC, Intel Xeon).", "r²SCAN relaxations of one site, in our DFT code, 2 runs (95 to 96 atoms): 68 to 87 s each on 8 vCPUs (AMD EPYC, Intel Xeon)."]}